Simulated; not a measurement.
{"formula": "BaAgSb", "space_group": "P6_3/mmc", "property": "point defect", "of": {"defect": "Ag on Ba's site"}, "method": {"name": "DD-RSH-CAM supercell at one k-point, with the atoms held where r²SCAN+rVV10 left them after a search in PBEsol, and corrected for its size", "program": "VASP 6.6.1, with our DFT code for the band gap and the permittivities, and pydefect 0.10.1 for the correction", "known_error": "This sort of defect wasn't checked systematically, but donors' levels deeper than 0.1 eV were 0.4 eV from measured ones on average, and anion vacancies' 0.2 eV."}, "notes": ["Charges from +1 to −3 were calculated, in a supercell of 48 atoms whose images lie 9.7 Å apart. There, at one mean-value k-point, away from Γ, VASP relaxed 19 defect structures with PBEsol, and then, with r²SCAN+rVV10, the best at each charge that the defect held. A relaxation stops, often at its first step in the second functional, once it is predicted to gain under 4 meV more in the first or 8 meV in the second, and that gain is counted. One that runs out of steps may have up to 50 meV left. The size correction (after Kumagai and Oba) uses a static permittivity of 19 to 20 by axis.", "The remaining notes are on the crystal's structure and ground state.", "With spin–orbit coupling a gap in r²SCAN+rVV10 is usually too narrow, so it needn't be nearer the real one than the gap without."], "caution": "Some of these results are doubtful; see the notes after them.", "values": {"stable_charges": null, "transition_levels": null}, "structure": {"cell": {"a": 4.843, "c": 9.202}, "sites": [["Ba", "2a", 0, 0, 0], ["Ag", "2c", "1/3", "2/3", 0.25], ["Sb", "2d", "1/3", "2/3", 0.75]], "relaxed_in": "r²SCAN+rVV10", "starting_structure": "a calculated one from the Materials Project"}, "ground_state": {"method": "r²SCAN+rVV10", "program": "our DFT code", "energy_above_hull_meV_per_atom": 0, "magnetic_order": "none"}, "notes_on_the_results": {"notes": ["VASP then ran DD-RSH-CAM on three of the defect's structures and on the perfect cell, with the atoms held. Those are the states that were stable in r²SCAN or might become so, with any other spin that lay lowest in PBEsol but that neither of the two could hold, and the hybrid hasn't tested any other charge. The valence-band top is the perfect cell's highest level, moved by r²SCAN's step from its k-point to the true top, and the gap of 0.4 eV is DD-RSH-CAM's by our DFT code. These values leave out spin–orbit coupling, which narrows the ground state's gap by 0.16 eV. DD-RSH-CAM's share of exact exchange falls from 100% at short range to 8% at long range, which is the inverse of the crystal's electronic permittivity, and is half way between at 0.4 Å.", "Its levels in DD-RSH-CAM aren't settled, since not every run finished soundly.", "Counting from the valence-band top, the study from r²SCAN+rVV10's energies, in HSE06's gap of 0.5 eV, has (0/−1) shallow, under 0.01 eV from the valence-band top by a hydrogen-like model.", "These further numbers aren't settled. By DD-RSH-CAM's own states, at −1 and −2, the charge is −1 throughout the gap.", "The remaining notes are on the crystal's structure and ground state.", "In r²SCAN+rVV10, a gap as narrow as this crystal's is often half the real one, or less."]}, "run_times": {"this_property": ["Our DFT code, r²SCAN DFPT permittivity and Born charges with their ground state (6 atoms, 256 k-points, further k-points of its own for the field's response): 36 s on 16 vCPUs (AMD EPYC).", "Our DFT code, RPA@r²SCAN dielectric matrix at one q-point with its ground state (6 atoms, 4 k-points, 780 empty bands, 150 eV screening cutoff): 9 s on 16 vCPUs (AMD EPYC).", "Our DFT code, DD-RSH-CAM single point (6 atoms, 108 k-points): 32 s on 16 vCPUs (AMD EPYC).", "Our DFT code, r²SCAN single point, 2 runs (6 atoms): 6 s (75 k-points) and 8 s (256 k-points) on 4 vCPUs (AMD EPYC).", "Our DFT code, r²SCAN single point with band energies, 4 runs (6 atoms): from 5 s (144 k-points, bands at 4 k-points) to 11 s (196 k-points, bands at 84 k-points) on 4 vCPUs (AMD EPYC), summing to 30 s.", "Our DFT code, HSE06 single point (6 atoms, 108 k-points): 20 s on 16 vCPUs (AMD EPYC).", "Our DFT code, r²SCAN DFPT Γ-point phonons, permittivity and Born charges with their ground state (6 atoms, 196 k-points, 726-point k-mesh for the density and further k-points of its own for the field's response): 65 s on 16 vCPUs (AMD EPYC).", "pydefect, finite-size charge corrections, 25 runs: 2 to 3 s each on 4 vCPUs, summing to 55 s.", "Its runs, timed or not, include those on the perfect crystal, and the semilocal search for the defect's structures."]}}